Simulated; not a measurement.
{"formula": "Sr2V3O8", "space_group": "C2/m", "property": "Bader charges", "method": {"name": "r²SCAN+U (U = 1 eV on V), with Bader's analysis of the density", "program": "our DFT code", "known_error": "In our tests on over 100 crystals, our DFT code's and VASP's mean charges of an element differed by 0.01 e in the median, and by about 0.3 e at most, in perchlorates, where our DFT code's match a calculation with all the electrons."}, "notes": ["Sites are numbered by element in the order of the structure's list, and are given only where an element's atoms differ by 0.05 e or more.", "A Bader charge is not an oxidation state: in a salt it's usually smaller, and in an alloy it also counts how the atoms share the space.", "Our own script averages the atoms' charges, and gives any maximum of the density on a bond between two like atoms of a non-metal or metalloid to those atoms.", "The remaining notes are on the crystal's structure and ground state.", "r²SCAN+U can choose the wrong magnetic order, or give one to a crystal that really has none.", "A U can give moments to a compound with one d electron that really has none, as it does the metal SrVO₃, and VO₂, whose ions really pair."], "caution": "The crystal's structure or ground state is in some doubt; see the notes after the results.", "structure": {"cell": {"a": 11.706, "b": 6.298, "c": 4.934, "beta": 110.93}, "sites": [["Sr", "4i", 0.2774, 0, 0.8377], ["V", "2a", 0, 0, 0], ["V", "4h", 0, 0.2707, 0.5], ["O", "4i", 0.096, 0, 0.3867], ["O", "4i", 0.3999, 0, 0.5292], ["O", "8j", 0.0959, 0.2153, 0.8792]], "relaxed_in": "r²SCAN+U (U = 1 eV on V)", "starting_structure": "a guess, made by putting other elements into another crystal's structure, and relaxing or resizing it with learned potentials"}, "values": {"mean_charges_e": {"Sr": 1.65, "V": 2.19, "O": -1.23}, "charges_of_unlike_sites_e": {"V1": 2.23, "V2": 2.16}, "mean_basin_volumes_Å3": {"Sr": 17.3, "V": 7.2, "O": 14.2}}, "ground_state": {"method": "r²SCAN+U", "program": "our DFT code", "energy_above_hull_meV_per_atom": 71, "magnetic_order": "ferromagnetic", "kind_of_order_is_decided_in_this_method": false}, "notes_on_the_results": {"notes": ["The remaining notes are on the crystal's structure and ground state.", "The magnetic order is undecided, since the lowest states are too close to rank with confidence.", "The gap depends on the order: in r²SCAN+U and on the same k-points, another state, with opposed spins and no net moment, has a gap that is 0.06 eV wider."]}, "run_times": {"this_property": ["Our DFT code, r²SCAN+U single point with Bader charges (13 atoms, 240 k-points, spin-polarised): 24 s on 16 vCPUs (AMD EPYC)."]}}